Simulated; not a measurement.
{"formula": "MgRh2SnO6", "space_group": "R3", "property": "spin–orbit splittings at the band edges", "method": {"name": "r²SCAN with spin–orbit coupling", "program": "dft", "known_error": "In our tests on 11 semiconductors with no atom heavier than tellurium, r²SCAN's split-off energies were typically 5% under the measured ones (in Carrier and Wei, arXiv:cond-mat/0403409), while its gaps are usually too narrow, and its spin splittings have had only one test against measurement (Sakano et al., arXiv:1205.3005)."}, "notes": ["The bands, and so the gap, were made self-consistent with spin–orbit coupling, with no atom moved.", "Coordinates of k are in the reciprocal axes of the conventional cell.", "The remaining notes are on the crystal's structure and ground state.", "In our tests on compounds of Rh, Ir, Pd, Pt or Au with oxygen or a halogen, the gap in r²SCAN was typically 30 to 50% narrower than HSE06's, which may itself be too wide."], "caution": "Some of these results are doubtful; see the notes after them.", "structure": {"cell": {"a": 5.208, "c": 13.91}, "sites": [["Mg", "3a", 0, 0, 0], ["Rh", "3a", 0, 0, 0.2031], ["Rh", "3a", 0, 0, 0.7028], ["Sn", "3a", 0, 0, 0.5009], ["O", "9b", 0.0363, 0.6701, 0.2721], ["O", "9b", 0.0356, 0.3656, 0.7731]], "relaxed_in": "r²SCAN", "starting_structure": "a calculated one from the Alexandria database"}, "values": {"r²SCAN_gap_without_the_coupling_eV": 1.58, "r²SCAN_gap_with_the_coupling_eV": 1.53, "valence_top_at": "near k = (0.56, −0.38, 1.1)", "conduction_bottom_at": "near k = (0.02, 0.48, 1.01)", "valence_spin_splitting_meV": 75, "conduction_spin_splitting_meV": 5, "conduction_spin_splitting_coefficient_α_eV_Å": 0.13}, "ground_state": {"method": "r²SCAN", "program": "dft", "energy_above_hull_meV_per_atom": 19, "magnetic_order": "none"}, "notes_on_the_results": {"notes": ["r²SCAN's gap with the coupling, 1.53 eV, is well under HSE06's with spin–orbit coupling, 3.01, which can make the spin splittings many times too large.", "Without the coupling, neither edge is a threefold level that lies clear of the other bands, so no split-off energy is given.", "Spins at the valence edge: the band's two branches lie 75 meV apart. The edge is a valley away from the k-points at which time reversal makes them meet, so it has no linear coefficient. Of such points the band comes nearest to the edge at the zone-boundary point k = (0, 0.5, 1), 46 meV lower, near which its branches part by 2αk, with α of 0.22 eV Å roughly along [2 1 0], 0.11 roughly along [0 1 0], and 0.07 at right angles to both.", "Spins at the conduction edge: the band's two branches lie 5.1 meV apart. The edge lies 0.024 Å⁻¹ from the zone-boundary point k = (0, 0.5, 1), where time reversal makes them meet, and under 1 meV lower than the band there. Near that point they part by 2αk, with a linear coefficient α of 0.13 eV Å roughly along [1 0 0], under 0.05 roughly along [1 2 0], and next to nothing at right angles to both. The spins mix Rashba's pattern with Dresselhaus's. Their component along any one axis makes up at most 85% of their squared length, with each direction of k weighted by its splitting squared. The points that are equivalent to it, or nearly, have other axes, and over them all the share is 37%. Rashba's pattern makes up 70% of the spins' squared length, with the same weights."]}, "run_times": {"this_property": ["r²SCAN+SOC single point with band energies (10 atoms, 98 k-points, with a search for the band edges over many further k-points): 17 s on 16 vCPUs (AMD EPYC)."]}}